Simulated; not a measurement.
{"formula": "Cr3IrN", "space_group": "Pm-3m", "property": "core-level shift in X-ray photoemission", "of": {"line": "Cr 2p", "reference": "chromium, in space group 229"}, "method": {"name": "r²SCAN without spin–orbit coupling, with a core electron lifted to the Fermi level on one atom in a supercell of 40 atoms, and the valence electrons relaxed (ΔSCF). Our own script subtracts the reference crystal's result", "program": "VASP 6.6.1", "known_error": "Our only tests on magnets were ten lines of Fe, Co, Ni, NiO, Co₃Sn₂S₂, CuBi₂O₄ and VN (to which r²SCAN gives moments), of which divalent Cu's lay 1.5 eV below the measured one, and the others from 0.7 below to 0.4 above, while in ionic oxides without moments most lines were about 1 eV too high."}, "notes": ["A positive shift is a higher binding energy than the reference's. The initial-state part is from the level's depth in the ground state, and the screening part is positive where the hole is screened less well than in the reference. Satellites, vibrations and surfaces are left out.", "The level's depth is from the crystal's own cell, and the screening part from two runs of the supercell with the same settings, with the hole and without. There the hole's atom is a species of its own, and the others may have softer PAW files.", "The reference was calculated at its measured structure.", "The remaining notes are on the crystal's structure and ground state.", "r²SCAN can give a metal moments that are too large, or that the real one lacks, and can choose the wrong order.", "r²SCAN puts the magnetic metals Cr, Fe and Co too low in energy beside many of their compounds, so this crystal's energy above the hull may be too high."], "caution": "The crystal's structure or ground state is in some doubt; see the notes after the results.", "values": {"binding_energy_from_the_fermi_level_eV": 573.49, "binding_energy_shift_eV": -0.77, "initial_state_part_eV": -0.55, "screening_part_eV": -0.21, "counted_from": "the Fermi level", "reference_counted_from": "the Fermi level"}, "structure": {"cell": {"a": 3.881}, "sites": [["Cr", "3c", 0, 0.5, 0.5], ["Ir", "1a", 0, 0, 0], ["N", "1b", 0.5, 0.5, 0.5]], "relaxed_in": "r²SCAN", "starting_structure": "a calculated one from the Materials Project"}, "ground_state": {"method": "r²SCAN", "program": "our DFT code", "energy_above_hull_meV_per_atom": 94, "magnetic_order": "ferrimagnetic"}, "notes_on_the_results": {"notes": ["The spins were started in the crystal's ferrimagnetic order. The reference, chromium, is calculated with no moments allowed, so any shift includes what the moments themselves do. The calculated moment on Cr, if it is real, would split the line into a multiplet. That is left out, since the level is averaged over both spins, so a spectrum's tallest peak may lie elsewhere. The hole changes its atom's valence moment from 1.8 to 2.9 μB. A real line then has satellites, and this is the energy of its best screened part.", "The remaining notes are on the crystal's structure and ground state.", "A non-collinear magnetic order, of which none was calculated, is likely to be lower.", "In its magnetic order, a distortion strains the crystal by up to 0.2%, which is averaged out in the structure that is given."]}, "run_times": {"this_property": ["VASP, r²SCAN ground state with its core levels, 2 runs: 15 s (1 atom, 26×26×26 k-mesh) and 1.9 min (5 atoms, 1,458 k-points, spin-polarised) on 16 vCPUs (Intel Xeon).", "VASP, r²SCAN ΔSCF core-level binding energy from a ground state and a core-hole run, 2 runs: 8.5 min (32 atoms, 4×4×4 k-mesh) and 26 min (40 atoms, 45 k-points, spin-polarised) on 16 vCPUs.", "Together these used 9.8 vCPU-hours.", "Its runs, timed or not, include those on its reference."]}}